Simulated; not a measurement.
{"formula": "TmIn3", "space_group": "Pm-3m", "property": "relaxed structure and ground state", "method": {"name": "MS2", "program": "VASP 6.6.1", "in_general": "The crystal is relaxed with density functional theory in VASP, a plane-wave PAW code, using MS2, a meta-GGA functional, with spin. DFT starts from a learned potential's guess (PET-MAD or PET-OMat) where that lies near the starting structure, and from the starting structure too where the guess goes far. A few collinear magnetic orders are tried wherever a moment survives, and the relaxation keeps the starting symmetry unless such an order lowers it. All this is at 0 K, for perfectly ordered crystals, without zero-point energy, spin–orbit coupling, a Hubbard U or long-range dispersion forces. VASP gives the energies, forces and stresses, and our own optimiser moves the atoms and the cell, with the stress corrected for the finite cutoff. In our tests, runs on one structure settled in states up to 0.17 eV per atom apart, and volumes were up to 8% too small.", "caveats": ["Holding 4f in the core can leave false steps in formation energy against La and Lu, which keep it in the valence. We haven't measured them in MS2. A frozen 4f shell overstates the lanthanides' contraction. In our r²SCAN tests against measured cells, insulators' volumes were typically 2% too large with Pr or Nd and 1 to 2% too small with Dy to Tm, against 0.5% too large with Y, La or Lu.", "Our PAW files hold the 4f electrons of Tm in the core, as those of a trivalent ion, so its 4f moments and levels are left out unless a method treats that shell by name."]}, "notes": ["Tm is calculated as trivalent, with its 4f electrons held in the core, so their moment and levels are left out.", "Holding 4f in the core can leave false steps in formation energy against La and Lu, which keep it in the valence. We haven't measured them in MS2. A frozen 4f shell overstates the lanthanides' contraction. In our r²SCAN tests against measured cells, insulators' volumes were typically 2% too large with Pr or Nd and 1 to 2% too small with Dy to Tm, against 0.5% too large with Y, La or Lu."], "structure": {"cell": {"a": 4.532}, "sites": [["Tm", "1a", 0, 0, 0], ["In", "3c", 0, 0.5, 0.5]], "relaxed_in": "MS2", "starting_structure": "a measured one from the Crystallography Open Database", "before_relaxation": {"space_group": "Pm-3m", "cell": {"a": 4.549}, "sites": [["Tm", "1a", 0, 0, 0], ["In", "3c", 0, 0.5, 0.5]]}}, "values": {"volume_Å3_per_atom": 23.27, "density_g_per_cm3": 9.16, "formation_energy_eV_per_atom": -0.454, "band_gap_eV": 0.0, "magnetic_order_without_4f_moments": "none"}, "measured": ["Measured at an unlisted temperature: a = 4.549 Å (Yatsenko et al., Journal of the Less-Common Metals 90, 95, 1983; COD 1539395). The relaxed volume is 1.1% smaller."], "notes_on_the_results": {"notes": ["Relaxed TmIn₃: space group Pm-3m, 4 atoms in the primitive cell, 23.27 Å³ per atom, 9.16 g/cm³", "Neighbours: Tm has 12 In at 3.20 Å [cuboctahedron]. In has 4 Tm at 3.20 Å and 8 In at 3.20 Å [cuboctahedron].", "Formation energy: −0.454 eV per atom, from hcp Tm (space group P6_3/mmc) and tetragonal In (space group I4/mmm).", "Magnetism: no moments survive from a start with parallel spins. Tm's 4f moment is left out, since its 4f electrons are held in the core.", "Band gap (MS2): none, so it is a metal. The density of states at the Fermi level, averaged over about 0.1 eV, is 0.49 per eV per atom."]}, "run_times": {"this_calculation": ["VASP, MS2 single point (4 atoms, 54 k-points, spin-polarised, light settings): 46 s on 4 vCPUs (AMD EPYC).", "The learned potential PET-OMat, finite-difference Hessian to precondition DFT's relaxation, 2 runs (4 atoms): 9 to 10 s each on 4 vCPUs.", "VASP, MS2 relaxation (4 atoms, 256 k-points, 3 steps): 3.3 min on 4 vCPUs (AMD EPYC).", "VASP, MS2 relaxation (4 atoms, 1,372 k-points, 3 steps): 2.6 min on 16 vCPUs (AMD EPYC).", "VASP, MS2 single point with band energies (4 atoms, 500 k-points, bands at 55 k-points): 2.9 min on 4 vCPUs (Intel Xeon).", "Together these used 70 vCPU-minutes."]}}